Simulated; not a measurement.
{"formula": "BaSr3Ca12", "space_group": "P4/mmm", "property": "magnetic moments under pressure", "method": {"name": "r²SCAN, from cells of slightly less and more volume with the shape and atoms relaxed, at 0 K", "program": "dft", "known_error": "In our tests of r²SCAN on three strongly magnetic metals, the net moment's fall with pressure was within 12% of the measured one in two of them, but three times too small in YFe₂, and in 29 crystals whose d ln m/d ln V was 1 or more, another meta-GGA found no magnetic order in half, and typically differed by a factor of two in the rest."}, "caution": "Some of these results are doubtful; see the notes after them.", "values": {"log_moment_slope_with_log_volume": 1.43, "hydrostatic_bulk_modulus_GPa": 15.4}, "structure": {"cell": {"a": 5.727, "c": 22.868}, "sites": [["Ba", "1a", 0, 0, 0], ["Sr", "1b", 0, 0, 0.5], ["Sr", "2g", 0, 0, 0.2525], ["Ca", "1c", 0.5, 0.5, 0], ["Ca", "1d", 0.5, 0.5, 0.5], ["Ca", "2h", 0.5, 0.5, 0.2527], ["Ca", "4i", 0, 0.5, 0.1287], ["Ca", "4i", 0, 0.5, 0.3761]], "relaxed_in": "r²SCAN", "starting_structure": "a calculated one from the Alexandria database"}, "ground_state": {"method": "r²SCAN", "program": "dft", "energy_above_hull_meV_per_atom": 26, "magnetic_order": "ferromagnetic", "kind_of_order_is_decided_in_this_method": false}, "notes_on_the_results": {"notes": ["With 2% less and more volume (steps of 0.02 in ln V), and the shape and atoms relaxed, in the same magnetic order, the pressure changes by +0.32 and −0.30 GPa, which is a bulk modulus of 15.4 GPa. Each 1% of volume changes a by 0.34% and c by 0.32%.", "The integral of the spin density's size, which is 0.10 μB per atom, changes by −3.32% when squeezed and by +2.41% when stretched, so d ln m/d ln V is 1.43. The net moment changes by −0.047 and +0.031 μB per formula unit.", "Its elastic constants didn't settle whether the structure is mechanically stable, and these results are for it with its symmetry kept.", "The remaining notes are on the crystal's structure and ground state.", "The magnetic order is undecided, since the lowest states are too close to rank with confidence. DFT often gives a metal weak moments that the real one lacks, so this one's may not be real."]}, "run_times": {"this_property": ["r²SCAN relaxation in a fixed cell, 7 runs (16 atoms, 144 k-points, spin-polarised): from 71 s (1 step) to 1.9 min (3 steps) on 16 vCPUs, summing to 9.5 min."]}}